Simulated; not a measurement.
{"formula": "TaSi2", "space_group": "P6_422", "property": "relaxed structure and ground state", "method": {"name": "revPBE+D3", "program": "dft", "in_general": "The crystal is relaxed with density functional theory in a plane-wave PAW code, using revPBE+D3, with spin. That is revPBE, a GGA functional, with the D3(BJ) correction for dispersion forces. DFT starts from a learned potential's guess (PET-MAD or PET-OMat) where that lies near the starting structure, and from the starting structure too where the guess goes far. A few collinear magnetic orders are tried wherever a moment survives, and the relaxation keeps the starting symmetry unless such an order lowers it. All this is at 0 K, for perfectly ordered crystals, without zero-point energy, spin–orbit coupling or a Hubbard U."}, "values": {"volume_Å3_per_atom": 13.91, "density_g_per_cm3": 9.43, "formation_energy_eV_per_atom": -0.702, "band_gap_eV": 0.0, "magnetic_order": "none"}, "structure": {"cell": {"a": 4.713, "c": 6.51}, "sites": [["Ta", "3c", 0.5, 0, 0], ["Si", "6i", 0.1592, 0.3184, 0]], "relaxed_in": "revPBE+D3", "starting_structure": "a measured one from the Crystallography Open Database", "before_relaxation": {"space_group": "P6_422", "cell": {"a": 4.784, "c": 6.57}, "sites": [["Ta", "3c", 0.5, 0, 0], ["Si", "6i", 0.159, 0.318, 0]]}}, "measured": ["Measured at an unlisted temperature: a = 4.784 Å and c = 6.570 Å (Materials Research Society Symposia Proceedings 646 N4.3.1, 2001; COD 1532207). The relaxed volume is 3.8% smaller. In the measured cell, the relaxed fractional coordinates put every atom within 0.01 Å of its measured place."], "notes_on_the_results": {"notes": ["Relaxed TaSi₂: space group P6_422, 9 atoms in the primitive cell, 13.91 Å³ per atom, 9.43 g/cm³", "Neighbours: Ta has 10 Si (4 at 2.58, 4 at 2.69 and 2 at 2.78 Å) and 4 Ta at 3.20 Å. Si has 5 Si (2 at 2.53, 1 at 2.60 and 2 at 2.78 Å) and 5 Ta (2 at 2.58, 2 at 2.69 and 1 at 2.78 Å).", "Formation energy: −0.702 eV per atom, from bcc Ta (space group Im-3m) and Si (space group Fd-3m).", "Magnetism: no moments. No lower state came from starting with parallel spins.", "Band gap (revPBE+D3): none, so it is a metal. The density of states at the Fermi level, averaged over about 0.1 eV, is 0.35 per eV per atom."]}, "run_times": {"this_calculation": ["revPBE+D3 single point, 5 runs (9 atoms): from 5 s (100 k-points, spin-polarised) to 8 s (968 k-points) on 4 vCPUs (AMD EPYC), summing to 32 s.", "revPBE+D3 relaxation (9 atoms, 384 k-points, 5 steps): 7 s on 4 vCPUs (AMD EPYC).", "revPBE+D3 single point with band energies (9 atoms, 486 k-points, bands at 152 k-points): 12 s on 4 vCPUs (AMD EPYC).", "s-dftd3, D3 dispersion energies at several volumes (9 atoms): 1 s on 4 vCPUs (AMD EPYC).", "Together these used 3.5 vCPU-minutes."]}}